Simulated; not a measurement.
{"formula": "MnC6O6N2H6S2F6", "space_group": "P-1", "property": "magnetic ground state among collinear orders", "method": {"name": "r²SCAN+U+rVV10 (U = 1.7 eV on Mn)", "program": "dft", "known_error": "On oxides and halides with a U in our tests, it told rightly whether a magnet has a net moment or is an antiferromagnet in 158 of 184, missed measured ordered moments by 0.3 μB on average, and gave an order to 10 of 11 that really have none. Its competing phases and elements may have used one too. Put on one zero, their energies agreed within 0.13 meV per atom in nine of ten, but about one magnetic run in fifty ended in another state."}, "notes": ["The moments are spins alone, and a site's is that within a sphere whose radius is about 0.4 of its atom's shortest bond.", "In our tests on oxides of divalent Mn or Ni, the gap in r²SCAN with a U was mostly too narrow, by up to 1.8 eV."], "caution": "Some of these results are doubtful; see the notes after them.", "values": {"magnetic_order": "ferromagnetic", "kind_of_order_is_decided_in_this_method": false, "net_moment_μB_per_formula_unit": 5.0, "magnetisation_T": 0.17, "site_moments_μB": {"Mn": 4.28}, "list_of_orders": [{"order": "spins opposed in all of the Mn–Mn pairs at 5.14 Å, none at 8.05 Å and all at 8.82 Å", "energy_meV_per_magnetic_atom": -0.3}, {"order": "spins opposed in all of the Mn–Mn pairs at 5.14 Å, none at 8.05 Å and none at 8.82 Å", "energy_meV_per_magnetic_atom": -0.3}, {"order": "spins opposed in all of the Mn–Mn pairs at 5.14 Å, all at 8.05 Å and none at 8.82 Å", "energy_meV_per_magnetic_atom": -0.3}, {"order": "spins opposed in all of the Mn–Mn pairs at 5.14 Å, all at 8.05 Å and all at 8.82 Å", "energy_meV_per_magnetic_atom": -0.3}, {"order": "parallel spins", "energy_meV_per_magnetic_atom": 0}]}, "structure": {"cell": {"a": 5.145, "b": 8.052, "c": 8.823, "alpha": 77.67, "beta": 75.42, "gamma": 75.4}, "sites": [["Mn", "1a", 0, 0, 0], ["C", "2i", 0.0794, 0.2991, 0.1617], ["C", "2i", 0.2306, 0.4123, 0.1906], ["C", "2i", 0.4168, 0.7813, 0.4259], ["O", "2i", 0.2153, 0.8246, 0.1738], ["O", "2i", 0.3384, 0.3712, 0.8206], ["O", "2i", 0.3844, 0.0547, 0.8488], ["N", "2i", 0.0358, 0.7924, 0.8665], ["H", "2i", 0.1272, 0.4651, 0.2993], ["H", "2i", 0.2414, 0.5197, 0.0921], ["H", "2i", 0.4376, 0.3401, 0.2001], ["S", "2i", 0.4883, 0.7941, 0.2088], ["F", "2i", 0.2755, 0.932, 0.4694], ["F", "2i", 0.2726, 0.6584, 0.4963], ["F", "2i", 0.3458, 0.2608, 0.5255]], "relaxed_in": "r²SCAN+U+rVV10 (U = 1.7 eV on Mn)", "starting_structure": "a measured one from the Crystallography Open Database"}, "ground_state": {"method": "r²SCAN+U+rVV10", "program": "dft", "energy_above_hull_meV_per_atom": 286}, "notes_on_the_results": {"notes": ["By their coarse meshes of k-points, the list's energies can be several meV off.", "The lowest orders that were compared lie within 1 meV per magnetic atom of each other, so in this method the crystal would order only below about 10 K, if at all, unless other pairs of spins couple more strongly.", "The crystal's relaxation moved far from the starting structure.", "Its volume ends 9% smaller and its cell's c ends 10% shorter than in the measured structure from which it began. The calculation leaves out thermal and zero-point expansion.", "The magnetic order is undecided, since the lowest states are too close to rank with confidence. One of them has opposed spins and no net moment, and the values are for another.", "No state is clearly lower than this one, of those found from 12 collinear starts. The list's distances and energies, per Mn, are from rougher runs with fewer k-points, on the structure relaxed from parallel spins. With the full k-points, and relaxed only where that promised a gain, the best other state lies 0.3 meV per Mn lower. That is so slight that parallel spins are shown by convention. The gap depends on the order: in r²SCAN+U+rVV10 and on the same k-points, another state, with opposed spins and no net moment, has a gap that is 0.16 eV wider. The list leaves out further states, from 0.0 up."]}}